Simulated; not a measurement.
{"formula": "Sr6TiO8", "space_group": "Fm-3m", "property": "point defect", "of": {"defect": "O vacancy", "site": ["O", "24e", 0.203, 0, 0]}, "method": {"name": "r²SCAN supercell at one k-point, searched from several starting structures in PBEsol, corrected for its size, and set against HSE06's band edges", "program": "VASP 6.6.1, with our DFT code for the band edges and the permittivity, and pydefect 0.10.1 for the correction", "known_error": "Seven anion vacancies' levels were 0.6 eV from measured ones on average; formation energies were 0.5 eV off for Schottky and Frenkel pairs, nearly all in halides, and a like calculation of neutral oxygen vacancies was 0.8 eV off."}, "notes": ["In such a compound of Ti, HSE06's gap may be too wide as well as too narrow, and the levels' depths err with it. The edges' error also passes into the formation energies of charged states, and of those with a shallow or localised carrier.", "The remaining notes are on the crystal's structure and ground state.", "In a wide-gap oxide of Ti, V, Nb, Ta, Mo or W, the gap in r²SCAN is typically 0 to 15% below the measured edge of absorption, by our tests."], "caution": "Some of these results are doubtful; see the notes after them.", "structure": {"cell": {"a": 10.024}, "sites": [["Sr", "24d", 0, 0.25, 0.25], ["Ti", "4a", 0, 0, 0], ["O", "8c", 0.25, 0.25, 0.25], ["O", "24e", 0.203, 0, 0]], "relaxed_in": "r²SCAN", "starting_structure": "a guess, made by putting other elements into a structure that a learned potential had relaxed, and scaling its cell"}, "values": {"host_band_gap_eV": 4.75, "stable_charges": [2, 1, 0], "further_charges_may_be_stable": true, "transition_levels": [{"charges": "+2/+1", "above_valence_band_eV": 2.83, "below_conduction_band_eV": 1.92}, {"charges": "+1/0", "above_valence_band_eV": 4.01, "below_conduction_band_eV": 0.73}], "formation_energy_with_fermi_level_at_valence_band_top_eV": {"+2": -6.29, "+1": -3.46, "0": 0.55}, "formation_energy_with_fermi_level_in_mid_gap_eV": -1.54, "growth_for_these_energies": {"favours_the_defect": "most", "chemical_potentials_from_elements_at_0_K_eV": {"O": -5.69}, "in_equilibrium_with": ["the phases into which the crystal would decompose, in its place", "solid SrO from the Materials Project", "solid Sr₂TiO₄ from the Materials Project", "solid Ti₃O from the Materials Project"]}, "opposite_growth": {"chemical_potentials_from_elements_at_0_K_eV": {"O": -1.1}, "in_equilibrium_with": ["the phases into which the crystal would decompose, in its place", "O₂ gas at 1000 K and 1 bar"], "adds_to_formation_energy_eV": 4.59}, "unpaired_electrons": {"+2": 0, "+1": 1, "0": 0}, "capture_of_a_carrier": {"charge_before": 1, "captures": "hole", "zero_phonon_line_eV": 2.83, "relaxation_energy_eV": 0.77, "mean_phonon_energy_meV": 47, "huang_rhys_factor": 16.5, "classical_barrier_to_nonradiative_capture_eV": 1.38, "emission_peak_if_radiative_eV": 2.06, "emission_width_at_300_K_eV": 0.53}}, "ground_state": {"method": "r²SCAN", "program": "our DFT code", "energy_above_hull_meV_per_atom": 74, "magnetic_order": "none"}, "notes_on_the_results": {"notes": ["Charges from +2 to 0 were calculated, in a supercell of 60 atoms whose images lie 10.0 Å apart. There, at one mean-value k-point, away from Γ, VASP relaxed five defect structures with PBEsol, and then, with r²SCAN, the best at each charge that the defect held. A relaxation stops, often at its first step in the second functional, once it is predicted to gain under 4 meV more in the first or 8 meV in the second, and that gain is counted. One that runs out of steps may have up to 50 meV left. The size correction (after Kumagai and Oba) uses a static permittivity of 21. Of two sites it is on the one that is lowest at a charge of +2, by 2.09 eV in PBEsol. Its other charges were started only there, and on another site its levels may differ.", "Aligned by the mean electrostatic potential, HSE06's valence-band top lies 0.73 eV below r²SCAN's, and its conduction-band bottom 0.30 eV above r²SCAN's, whose gap is 3.71 eV with the supercell's settings. Unless it is said below, a deep level stays put while those edges move, so its depth changes by that edge's shift.", "At a charge of +2, its nearest Ti (at first 2.04 Å away) moves about 0.35 Å outwards. At a charge of +1, with one unpaired electron and 60% of the atoms' spin on one Ti and four Sr, its nearest Ti (at first 2.04 Å away) moves about 0.25 Å outwards. At a charge of 0, its nearest Ti (at first 2.04 Å away) moves about 0.2 Å outwards.", "These energies put the crystal 74 meV per atom above its competing phases of other formulas, so it is taken as level with them, which narrows the chemical potentials' range or fixes them.", "At a charge of +1 the defect can capture a hole from the valence-band top, which frees 2.83 eV. The atoms then move, by 1.9 amu^½ Å in mass-weighted distance, and give 0.77 eV to phonons, so the emission peaks at 2.06 eV. Of that relaxation, 0.41 eV is the correction for the cell's size, mostly for the ions' polarisation beyond it. The motion and its forces are only those within the cell. By the forces that set off that motion, the phonons' mean energy is 47 meV, and so the Huang–Rhys factor is 17. That makes the band 0.45 eV wide at half its height in the cold, and 0.53 eV at 300 K. The two states' parabolas cross 1.4 eV up, which is the classical barrier to capture without light. Any error in HSE06's gap passes into these energies. Stiff modes rule the phonons' mean energy, so the Huang–Rhys factor is a lower bound. The hole is taken from its band's edge, though by this method it first traps itself in this crystal, by 0.67 eV, which would lower the zero-phonon line by as much. In our tests in GaN, this method's emission peaks were 0.15 to 0.9 eV too low.", "No run was made at a negative charge, since the search stops where PBEsol shows no level of the defect's own for more electrons, so such a state isn't ruled out.", "O₂ is taken as no richer than at 1000 K and 1 bar, and all else is at 0 K. With the Fermi level less than 3.46 eV above the valence-band top its energy is below zero, so it would form until it had pushed the Fermi level back. No growth is in equilibrium with so unstable a crystal. Its own atoms' chemical potentials are on average 0.07 eV higher than those that are used, and one element's may be many times that, which would shift the formation energies, but not the levels."]}, "run_times": {"this_property": ["Our DFT code, r²SCAN single point (15 atoms, 4×4×4 k-mesh): 6 s on 4 vCPUs (AMD EPYC).", "Our DFT code, HSE06 single point with band energies (15 atoms, 3×3×3 k-mesh, bands at 1 k-point): 20 s on 16 vCPUs (AMD EPYC).", "Our DFT code, r²SCAN single point with band energies (15 atoms, 4×4×4 k-mesh, bands at 4 k-points): 7 s on 4 vCPUs (AMD EPYC).", "Our DFT code, r²SCAN DFPT Γ-point phonons, permittivity and Born charges with their ground state (15 atoms, 4×4×4 k-mesh, further k-points of its own for the field's response): 46 s on 16 vCPUs (AMD EPYC).", "pydefect, finite-size charge corrections, 8 runs: 2 to 3 s each on 4 vCPUs, summing to 17 s.", "Its runs, timed or not, include those on the perfect crystal, and any on an element, but not those behind its hull of competing phases."]}}